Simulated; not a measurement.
{"formula": "La2Pd2O5", "space_group": "P4_2/m", "property": "point defect", "of": {"defect": "Cl on O's site", "site": ["O", "8k", 0.2018, 0.5944, 0.2423]}, "method": {"name": "HSE06 supercell at one k-point, with the atoms held where r²SCAN left them after a search in PBEsol, and corrected for its size", "program": "VASP 6.6.1, with our DFT code for the band gap and the permittivities, and pydefect 0.10.1 for the correction", "known_error": "Twenty donors' levels were 0.13 eV from measured ones on average, but the eight deeper than 0.1 eV were 0.3 off and the worst 1.2."}, "notes": ["Charges from +1 to −1 were calculated, in a supercell of 72 atoms whose images lie 11.0 Å apart. There, at one mean-value k-point, away from Γ, VASP relaxed twelve defect structures with PBEsol, and then, with r²SCAN, the best at each charge that the defect held. A relaxation stops, often at its first step in the second functional, once it is predicted to gain under 4 meV more in the first or 8 meV in the second, and that gain is counted. One that runs out of steps may have up to 50 meV left. The size correction (after Kumagai and Oba) uses a static permittivity of 17.4 to 18.0 by axis. Of two sites it is on the one that is lowest at a charge of +1, by 0.50 eV in PBEsol. Its other charges were started only there, and on another site its levels may differ.", "Each charge's spin was chosen at a k-point that splits degenerate levels, and in PBEsol unless another came close there, so a higher one may be the true one. Only the nearest neighbours are listed, so longer bonds may be left out.", "In such a compound of Pd, HSE06's gap may be too wide as well as too narrow, and the levels' depths err with it.", "The remaining notes are on the crystal's structure and ground state.", "In our tests on compounds of Rh, Ir, Pd, Pt or Au with oxygen or a halogen, the gap in r²SCAN was typically 30 to 50% narrower than HSE06's, which may itself be too wide."], "structure": {"cell": {"a": 6.711, "c": 5.625}, "sites": [["La", "4j", 0.1078, 0.2632, 0], ["Pd", "4j", 0.4052, 0.6898, 0], ["O", "2e", 0, 0, 0.25], ["O", "8k", 0.2018, 0.5944, 0.2423]], "relaxed_in": "r²SCAN", "starting_structure": "a measured one from the Crystallography Open Database"}, "values": {"host_band_gap_eV": 2.87, "stable_charges": [1, 0, -1], "transition_levels": [{"charges": "+1/0", "above_valence_band_eV": 1.98, "below_conduction_band_eV": 0.89}, {"charges": "0/-1", "above_valence_band_eV": 2.33, "below_conduction_band_eV": 0.54}]}, "ground_state": {"method": "r²SCAN", "program": "our DFT code", "energy_above_hull_meV_per_atom": 0, "magnetic_order": "none"}, "notes_on_the_results": {"notes": ["VASP then ran HSE06 on four of the defect's structures and on the perfect cell, with the atoms held. Those are the states that were stable in r²SCAN or might become so, and the hybrid hasn't tested any other charge. The valence-band top is the perfect cell's highest level, moved by r²SCAN's step from its k-point to the true top, and the gap of 2.9 eV is HSE06's by our DFT code.", "As the Fermi level rises through the gap, the defect's charge goes from +1 to 0, then −1. (+1/0) lies 1.98 eV above the valence-band top and 0.89 eV below the conduction-band bottom. (0/−1) lies 2.33 eV above the valence-band top and 0.54 eV below the conduction-band bottom.", "Counting from the valence-band top, the study from r²SCAN's energies, in the same gap, has (+1/0) at 2.12 eV; (0/−1) at 2.39 eV.", "At a charge of +1, it has 2 Pd at 2.23 to 2.28 Å and 3 La at 2.76 to 2.88 Å, where O had 2 Pd at 2.03 to 2.06 Å and 3 La at 2.50 to 2.68 Å. At a charge of 0, with one unpaired electron and 69% of the atoms' spin on one Pd, it has 2 Pd at 2.22 to 2.38 Å and 3 La at 2.75 to 2.85 Å, where O had 2 Pd at 2.03 to 2.06 Å and 3 La at 2.50 to 2.68 Å. At a charge of −1, with two unpaired electrons and 69% of the atoms' spin on two Pd, it has 2 Pd at 2.29 to 2.42 Å, 3 La at 2.74 to 2.83 Å and 1 O at 2.78 Å, where O had 2 Pd at 2.03 to 2.06 Å and 3 La at 2.50 to 2.68 Å, and lies 0.3 Å off the site."]}, "run_times": {"this_property": ["Our DFT code, r²SCAN single point (18 atoms, 36 k-points): 9 s on 4 vCPUs (AMD EPYC).", "Our DFT code, HSE06 single point with band energies (18 atoms, 54 k-points, bands at 2 k-points): 1.9 min on 16 vCPUs (AMD EPYC).", "Our DFT code, r²SCAN single point with band energies (18 atoms, 90 k-points, bands at 4 k-points): 11 s on 4 vCPUs (AMD EPYC).", "Our DFT code, r²SCAN DFPT Γ-point phonons, permittivity and Born charges with their ground state (18 atoms, 54 k-points, further k-points of its own for the field's response): 55 s on 16 vCPUs (AMD EPYC).", "pydefect, finite-size charge corrections, 21 runs: 1 to 3 s each on 4 vCPUs, summing to 49 s.", "Its runs, timed or not, include those on the perfect crystal, and the semilocal search for the defect's structures."]}}